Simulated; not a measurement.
{"formula": "OsSi", "space_group": "P2_13", "property": "relaxed structure and ground state", "method": {"name": "r²SCAN-L", "program": "VASP 6.6.1", "in_general": "The crystal is relaxed with density functional theory in VASP, a plane-wave PAW code, using r²SCAN-L, a meta-GGA functional that takes the density's Laplacian in place of the orbitals' kinetic energy, with spin. DFT starts from a learned potential's guess (PET-MAD or PET-OMat) where that lies near the starting structure, and from the starting structure too where the guess goes far. A few collinear magnetic orders are tried wherever a moment survives, and the relaxation keeps the starting symmetry unless such an order lowers it. All this is at 0 K, for perfectly ordered crystals, without zero-point energy, spin–orbit coupling, a Hubbard U or long-range dispersion forces. VASP gives the energies, forces and stresses, and our own optimiser moves the atoms and the cell, with the stress corrected for the finite cutoff. With moments it converges badly in VASP at these settings. In our tests on 16 small magnets a tenth of its runs failed, and only four crystals had a result after four or more hours on 16 CPUs. Four elements that it doesn't take here converged in it to energies that seem too low by over 0.1 eV per atom, and a compound could do the same.", "caveats": ["In our tests this functional took one or more elements, which it isn't run on, to energies that seem too low by over 0.1 eV per atom. A compound could do the same."]}, "structure": {"cell": {"a": 4.788}, "sites": [["Os", "4a", 0.1293, 0.1293, 0.1293], ["Si", "4a", 0.4156, 0.4156, 0.4156]], "relaxed_in": "r²SCAN-L", "starting_structure": "a measured one from the Crystallography Open Database", "before_relaxation": {"space_group": "P2_13", "cell": {"a": 4.729}, "sites": [["Os", "4a", 0.11, 0.11, 0.11], ["Si", "4a", 0.41, 0.41, 0.41]]}}, "values": {"volume_Å3_per_atom": 13.72, "density_g_per_cm3": 13.21, "formation_energy_eV_per_atom": -0.254, "band_gap_eV": 0.54, "least_direct_gap_eV": 0.59, "magnetic_order": "none"}, "measured": ["Measured at an unlisted temperature: a = 4.729 Å (Korst et al., Journal of Physical Chemistry 61, 1541, 1957; COD 1527671). The relaxed volume is 3.8% larger. In the measured cell, the relaxed fractional coordinates put every atom within 0.16 Å of its measured place."], "notes_on_the_results": {"notes": ["Relaxed OsSi: space group P2_13, 8 atoms in the primitive cell, 13.72 Å³ per atom, 13.21 g/cm³", "Neighbours: Os has 7 Si (1 at 2.37, 3 at 2.42 and 3 at 2.81 Å) and 6 Os at 2.93 Å. Si has 7 Os (1 at 2.37, 3 at 2.42 and 3 at 2.81 Å). The shortest Si–Si distance is 2.98 Å.", "Formation energy: −0.254 eV per atom, from hcp Os (space group P6_3/mmc) and Si (space group Fd-3m).", "Magnetism: no moments survive from a start with parallel spins.", "Band gap (r²SCAN-L): 0.54 eV, indirect, from a point near k = (0.29, 0, 0) to a point near k = (0.39, 0, 0). At their nearest, the two edges' k-points lie 0.13 Å⁻¹ apart. The least direct gap is 0.59 eV, at a point near k = (0.33, 0, 0). Here k is in the reciprocal axes of the conventional cell."]}, "run_times": {"this_calculation": ["VASP, r²SCAN-L single point, 3 runs (8 atoms): from 72 s (256 k-points) to 97 s (54 k-points, spin-polarised, light settings) on 4 vCPUs (AMD EPYC), summing to 4.4 min.", "The learned potential PET-OMat, finite-difference Hessian to precondition DFT's relaxation (8 atoms): 10 s on 4 vCPUs (AMD EPYC).", "VASP, r²SCAN-L relaxation (8 atoms, 5×5×5 k-mesh, 3 steps): 2.4 min on 4 vCPUs (AMD EPYC).", "VASP, r²SCAN-L single point with band energies (8 atoms, 250 k-points, bands at 93 k-points): 4.0 min on 4 vCPUs (AMD EPYC).", "Together these used 44 vCPU-minutes."]}}